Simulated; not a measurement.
{"formula": "IrAl3", "space_group": "P4_2/mnm", "property": "plasma frequency and Fermi velocity", "method": {"name": "r²SCAN", "program": "The DFT code and BoltzTraP2 26.3.1", "known_error": "In our tests on 28 metals, its plasma frequencies missed the measured ones by 13% in the median and were mostly too high, most of all in the magnets Fe and FeSn, at 1.7 and 2.6 times the measured."}, "notes": ["BoltzTraP2 interpolated the bands from 200 irreducible k-points. The sums over the Fermi surface are at 300 K, without spin–orbit coupling. The plasma frequency is Drude's, unscreened. All electrons are taken to have one mean free path λ, which isn't calculated. Correlations that make electrons heavier are left out."], "caution": "Some of these results are doubtful; see the notes after them.", "values": {"plasma_frequency_eV": 0.78, "rms_fermi_velocity_1e5_m_per_s": 2.64, "resistivity_times_mean_free_path_1e-16_ohm_m2": 231, "lowest_plasma_frequency_eV": 0.7, "highest_plasma_frequency_eV": 0.91, "resistivity_times_mean_free_path_along_best_axis_1e-16_ohm_m2": 173, "resistivity_times_mean_free_path_along_worst_axis_1e-16_ohm_m2": 277}, "structure": {"cell": {"a": 6.562, "c": 6.366}, "sites": [["Ir", "4f", 0.1546, 0.1546, 0], ["Al", "4c", 0, 0.5, 0], ["Al", "8j", 0.3597, 0.3597, 0.2376]], "relaxed_in": "r²SCAN", "starting_structure": "a guess, made by putting other elements into a known structure and scaling its cell"}, "ground_state": {"method": "r²SCAN", "program": "dft", "energy_above_hull_meV_per_atom": 133, "magnetic_order": "none"}, "notes_on_the_results": {"notes": ["The plasma frequency is 0.70 eV in the ab plane and 0.91 along c, with a root mean square of 0.78. On their own k-mesh, these sums have 0.057 states per eV and atom at the Fermi level.", "The resistivity times λ is 277 × 10⁻¹⁶ Ω m² in the ab plane and 173 along c, with a harmonic mean of 231.", "In this method it has few carriers, whose number rests on a slight overlap of the bands, so these figures are only rough.", "The remaining notes are on the crystal's structure and ground state.", "The crystal lies 133 meV per atom above another structure of this formula, one from the Materials Project in space group P6_3/mmc."]}, "run_times": {"this_property": ["r²SCAN single point with band energies, 5 runs (16 atoms, 180 k-points): from 9 s (bands at 36 k-points) to 18 s (bands at 320 k-points) on 16 vCPUs (Intel Xeon), summing to 71 s.", "BoltzTraP2, band interpolation and Boltzmann transport, 3 runs (16 atoms): from 3 s (7 bands, 36 irreducible k-points) to 3 s (7 bands, 200 irreducible k-points) on 4 vCPUs (AMD EPYC), summing to 9 s.", "Together these used 20 vCPU-minutes."]}}